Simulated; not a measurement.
{"formula": "LaMgCu2", "space_group": "R-3m", "property": "electric field gradients and quadrupole couplings", "method": {"name": "r²SCAN", "program": "dft", "known_error": "In our tests on 74 crystals, 83 quadrupole couplings of various elements lay typically 10% from the measured ones, and within 25% four times in five, though small ones can be far off."}, "notes": ["The gradients are for atoms at rest. Vzz is the tensor's principal value of largest size. A coupling is the size of eQVzz/h, for the isotope's tabulated quadrupole moment Q (Stone, IAEA, INDC(NDS)-0833, 2021)."], "caution": "Some of these results are doubtful; see the notes after them.", "values": {"sites": {"La": {"Vzz_1e21_V_per_m2": -2.3, "asymmetry": 0.0, "isotope": "139La", "quadrupole_coupling_size_MHz": 11.5, "highest_NQR_line_MHz": 2.46}, "Mg": {"Vzz_1e21_V_per_m2": 2.69, "asymmetry": 0.0, "isotope": "25Mg", "quadrupole_coupling_size_MHz": 12.9, "highest_NQR_line_MHz": 3.88}, "Cu": {"Vzz_1e21_V_per_m2": 5.86, "asymmetry": 0.0, "Vzz_axis": "along c (towards a neighbouring La)", "isotope": "63Cu", "quadrupole_coupling_size_MHz": 31.2, "highest_NQR_line_MHz": 15.6}}}, "structure": {"cell": {"a": 4.543, "c": 14.048}, "sites": [["La", "3a", 0, 0, 0], ["Mg", "3b", 0, 0, 0.5], ["Cu", "6c", 0, 0, 0.2046]], "relaxed_in": "r²SCAN", "starting_structure": "a calculated one from the Alexandria database"}, "ground_state": {"method": "r²SCAN", "program": "dft", "energy_above_hull_meV_per_atom": 29, "magnetic_order": "none"}, "notes_on_the_results": {"notes": ["By Löwdin's projections, Cu's d orbitals hold 9.76 electrons, and dxy + dx²−y² − (dxz + dyz)/2 − dz² is +0.02, with z along the axis of Vzz. These counts move charge from anions to cations, so they compare only between sites with like neighbours, and to about 0.03 electron. A positive imbalance makes Vzz more positive, but uneven p orbitals, which aren't counted, often outweigh it.", "At La and Mg, a coarser mesh of k-points may change the gradient by up to a quarter, or by 0.04 × 10²¹ V/m² where it is small."]}, "run_times": {"this_property": ["r²SCAN single point with electric field gradients, 2 runs (4 atoms): 9 s (5,488 k-points) and 20 s (12,800 k-points) on 16 vCPUs (AMD EPYC).", "r²SCAN single point (4 atoms, 2,700 k-points): 25 s on 4 vCPUs (AMD EPYC).", "Together these used 9.4 vCPU-minutes."]}}